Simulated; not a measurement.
{"material": "amorphous Ga₁₄Se₆₄Te₂₂", "family": "infrared chalcogenide glasses", "design": {"base": "Se", "second": "Ga", "second_percent": 14, "third": "Te", "third_percent": 22, "fourth": null, "fourth_percent": 0}, "nominal_atomic_percent": {"Ga": 14.0, "Se": 64.0, "Te": 22.0}, "method": "One cell of this glass. A learned potential (a NEP) made a melt of about 100 atoms at 1400 K. The DFT code then cooled it on r²SCAN+rVV10's own forces, from 1200 to 300 K at 14 K/ps under 0.3 GPa, at Γ, with large-core PAW datasets, a cutoff of 300 eV, a smearing of 0.15 eV, steps of 10 fs and a loose convergence of the electrons. It then relaxed the atoms and the volume at 0 K, with its usual datasets. One cell's values scatter about the glass's. The load was chosen to bring six trial glasses near their measured densities when a learned potential cooled them. So fast a quench leaves more disorder than a real glass has, and the composition may really crystallise or unmix. The DFT code calculated the cells in r²SCAN+rVV10 at Γ, without spin. A cell counts as relaxed if no force is over 0.15 eV/Å. A learned potential proposes how the ions follow a strain or a field, and directions in which it slides are pinned. That can leave one cell's modulus a fifth too high. The moduli are Voigt's averages, an upper bound. Neighbours are counted within 0.4 Å of the sum of their covalent radii but not across four-membered rings, and their means are over the atoms. The mean bond length averages each kind of bond's median. The formation energy is from the elements' crystals, in the same build and at the same cutoff but on their own k-meshes, with no correction. The electrons' responses are plain r²SCAN's. ε∞ and the Born charges are by perturbation theory, on a shifted 2×2×2 mesh. The spectrum is the DFT code's, of independent electrons on a 2×2×2 mesh, with the empty bands raised by HSE06's shift. Tauc's line is fitted where α is 100,000 to 400,000 per cm. The index is at 1550 nm, from that spectrum alone. The index leaves out the defects' absorption, below the Tauc gap or under 0.25 eV in r²SCAN. From that cut up to the foot of the range of Tauc's fit, or to 0.2 eV above the cut if that is higher, ε₂ is capped by a curve of Tauc's form, (1 − cut/E)², which is scaled to meet the spectrum there, so that ε₂ falls to zero with no step. That shape is a choice. The cut, and the share of ε₂ that the cap keeps, are the whole glass's. A nearly gapless cell's index can be a fifth from the others'. In plain r²SCAN this cell's gap is 0.91 eV at Γ, but 0.76 eV on the spectrum's mesh, so a gap at Γ overstates its band gap.", "check_against_measurements": "None of these values has been checked against measurements.", "atoms_in_the_cell": {"Ga": 14, "Se": 64, "Te": 22}, "density_g_per_cm3": 4.774, "youngs_modulus_gpa": null, "mean_coordination": 2.54, "mean_bond_length_angstrom": 2.491, "formation_energy_ev_per_atom": -0.138, "static_dielectric_constant": 15.422, "refractive_index": 3.033, "tauc_gap_ev": 1.114, "bulk_modulus_gpa": null, "shear_modulus_gpa": null, "electronic_dielectric_constant": 9.112, "hse06_gap_between_levels_at_gamma_ev": 1.327, "failures": [], "structure_relaxed_by_dft": {"cubic_cell_side_angstrom": 14.54, "positions_angstrom": {"Ga": [[1.992, 11.512, 6.555], [2.131, 9.319, 9.147], [13.364, 13.569, 3.272], [2.688, 8.084, 5.828], [12.568, 4.802, 12.004], [5.93, 7.32, 11.462], [9.34, 5.929, 11.689], [7.751, 9.836, 11.003], [8.029, 4.755, 9.336], [6.418, 13.335, 0.098], [6.549, 8.351, 8.077], [13.514, 8.347, 10.86], [7.253, 9.594, 4.691], [1.238, 6.379, 11.833]], "Se": [[1.684, 1.694, 0.882], [0.005, 13.42, 0.093], [0.104, 10.834, 5.159], [12.642, 11.139, 12.445], [7.378, 11.584, 6.016], [0.759, 12.308, 2.126], [8.333, 0.317, 9.971], [7.562, 0.205, 1.781], [12.766, 9.487, 8.879], [6.003, 9.994, 2.625], [3.12, 5.07, 11.291], [9.494, 0.468, 13.809], [3.843, 2.922, 4.076], [1.85, 0.034, 10.281], [10.146, 2.856, 2.419], [10.887, 13.595, 0.47], [12.027, 8.776, 12.704], [12.892, 8.313, 1.909], [7.844, 3.795, 3.045], [4.636, 9.859, 8.722], [13.864, 5.972, 10.329], [11.593, 1.963, 6.646], [8.696, 11.698, 12.239], [1.358, 8.816, 11.47], [9.152, 6.912, 3.288], [2.701, 13.662, 5.664], [6.892, 4.226, 1.009], [0.42, 5.948, 14.092], [11.994, 11.687, 2.755], [1.432, 11.552, 8.852], [3.167, 13.37, 12.89], [8.468, 9.552, 8.792], [2.1, 8.756, 2.281], [8.241, 7.372, 1.146], [7.949, 3.966, 11.614], [0.836, 1.753, 3.117], [7.67, 3.408, 7.35], [3.916, 10.105, 6.098], [5.284, 9.699, 11.212], [11.083, 6.074, 13.327], [11.061, 9.347, 5.407], [0.23, 8.887, 0.716], [6.006, 6.283, 9.278], [1.403, 7.531, 7.769], [3.784, 1.128, 9.444], [6.01, 7.79, 1.77], [12.876, 5.871, 4.803], [4.92, 13.8, 8.605], [8.05, 7.86, 12.463], [14.022, 3.79, 13.611], [2.961, 13.168, 2.587], [7.594, 11.276, 14.298], [1.037, 12.235, 12.914], [0.878, 4.45, 6.181], [0.845, 8.52, 4.25], [4.107, 6.399, 4.857], [13.157, 1.23, 2.397], [0.895, 0.386, 6.493], [8.654, 0.084, 7.719], [10.147, 5.875, 9.423], [9.51, 9.306, 3.556], [5.699, 12.606, 4.665], [6.804, 7.579, 5.856], [10.199, 12.822, 7.442]], "Te": [[2.827, 4.612, 7.749], [13.125, 3.066, 8.32], [2.264, 4.894, 3.921], [11.376, 11.142, 10.258], [4.39, 6.227, 13.199], [6.454, 0.392, 4.109], [6.493, 13.105, 10.506], [2.979, 3.805, 0.37], [5.865, 0.625, 12.813], [10.842, 6.915, 6.081], [3.735, 2.2, 6.714], [11.412, 2.842, 10.55], [9.809, 3.754, 6.034], [9.774, 13.056, 2.775], [10.168, 2.921, 14.513], [12.662, 5.762, 2.299], [13.504, 13.356, 5.854], [0.98, 2.088, 11.773], [11.993, 13.603, 9.123], [4.032, 12.08, 0.458], [13.072, 0.881, 11.979], [5.246, 2.2, 0.74]]}}, "notes_on_the_results": {"why_null": "Values of youngs_modulus_gpa, bulk_modulus_gpa and shear_modulus_gpa that aren't known to be sound are left out."}, "run_times": ["melt and quench on a learned NEP in LAMMPS, and an anneal on PET-MAD-S 1.6, of which only 4 hot melts are used here, 6 runs (100 atoms): 1,071 to 1,172 s each on 4 vCPUs (AMD EPYC).", "r²SCAN+rVV10 dynamics in the DFT code, for one of a quench's four stages, 16 runs (100 atoms): 198 to 277 s each on one H100.", "r²SCAN+rVV10 relaxation, 4 runs (100 atoms): 220 to 250 s each on 8 vCPUs (AMD EPYC, Intel Xeon).", "r²SCAN optical spectrum and HSE06 levels in the DFT code, 4 runs (100 atoms): 143 to 202 s each on 16 vCPUs (AMD EPYC, Intel Xeon).", "r²SCAN+rVV10 elastic constants in the DFT code, with the ions' moves proposed by the learned potential PET-MAD-S 1.6, 4 runs (100 atoms): 190 to 393 s each on 16 vCPUs (AMD EPYC, Intel Xeon).", "r²SCAN response to a field in the DFT code, 4 runs (100 atoms): 20 to 25 s each on one H100.", "r²SCAN+rVV10 force constants in the DFT code, along moves proposed by the learned potential PET-MAD-S 1.6, 4 runs (100 atoms): 146 to 312 s each on 16 vCPUs (AMD EPYC, Intel Xeon)."]}